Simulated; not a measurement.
{"property": "core-level binding energies and their shifts (XPS)", "surface": "bare NiSi(010), in the setting Pnma, whose b is the shortest axis", "species": "PH3 (phosphine), after a reaction on the surface. It is split into PH2 (bonded to the surface's Si) and H (bonded to the surface's Si). Within the adsorbate 1 P–H bond opened.", "structure_from": "r²SCAN+rVV10 in our DFT code relaxed it, after a search with a learned potential. That search was for the whole adsorbate and met this product on the way, so other products may lie lower, and the barrier to it wasn't calculated. In that functional it lies at -1.98 eV from the clean slab and the free adsorbate.", "series": ["Core levels of the products of the adsorption of the hydrides of Si, P, S and Cl on bare NiSi(010), in the setting Pnma, whose b is the shortest axis, changing the element", "Core levels of the products of the adsorption of the hydrides of group 15 on bare NiSi(010), in the setting Pnma, whose b is the shortest axis, changing the element", "Core levels of the products of the adsorption of the compounds MH3 on bare NiSi(010), in the setting Pnma, whose b is the shortest axis, changing the central atom M", "Core levels of the products of the adsorption of PH3 on bare silicides and aluminides, changing the compound"], "slab": "The slab was cut from the bulk crystal, with 5 atomic layers. The lowest 2 are held at the bulk's places. Here its cell has 40 Ni, 40 Si, P and 3 H in all, on 1.13 nm², which makes 0.89 of the added species per nm². This five-layer slab takes a (1×2) distortion of up to 0.5 Å, which is calculated and not a measured one, and an adsorbate can change it. The clean face is metastable, as a rearranged form of a slab of 80 atoms lies about 0.1 eV lower in r²SCAN+rVV10.", "definition": "A binding energy is the energy that takes one electron out of that atom's core shell, with the other electrons relaxed and the nuclei held, as in the main line of an X-ray photoelectron spectrum (XPS). It counts from the Fermi level. For a shift from a gas, the clean face's work function is added. A shift is this line less the other, so that a positive one is a higher binding energy. Its initial-state part is the change in the depth of the shell's Kohn–Sham level without a hole, and its final-state part is the rest, which is negative where the hole is better screened. Satellites, multiplets and vibrations are left out.", "method": "Plane-wave PAW DFT in VASP 6.6.1, in r²SCAN, RPBE and PBEsol, all on that one structure, with a cutoff of 450 eV, real-space projectors, Gaussian smearing of 0.15 eV, a shifted 3×3 mesh, and the Coulomb kernel cut off across the vacuum. The PAW files are Ni, Si_GW, P_GW and H. Each energy is the difference of two self-consistent total energies, with and without the hole (ΔSCF). The hole is spherical and has no spin, and the rest of the core is frozen. The runs have no spin. The electron goes to the Fermi level. Our own classical correction, for a charge and its mirror image with the calculated dipole, takes out the repulsion of the hole's periodic images. Charges are Bader's, from critic2, and count the hole's own. They're only a rough guide to a shift, since a hole makes its atom's basin swell, and the border between two atoms of one element moves easily. So a species' gain of Bader electrons overstates what the hole draws from the slab, most of all where its atom is bonded to the surface. A bond here is a distance within about 0.4 Å of the sum of two covalent radii.", "scale": "The calculation gives only differences, so each functional is made to match one measured line of each element, which no shift depends on: P 2p3/2 at 137.04 eV in PH3 gas (our estimate from the 136.87 eV of Perry et al., 1974, on a later calibration); Si 2p3/2 at 107.1 eV in SiH4 gas (our estimate from the 107.3 eV that Ozaki et al., 2016 give for Si 2p, which we take for the doublet's centre); Ni 2p3/2 at 852.8 eV from the Fermi level in NiAl (as given by Hsu et al., 1988).", "known_errors": "Our lab check was on faces of metals, clean and with atoms or small molecules. r²SCAN missed 19 measured shifts of the substrate's own top atoms by 0.07 eV on average, or 20% of their mean size (RPBE by 0.06 eV and PBEsol by 0.06 eV), and by 0.1 at most, and had the right sign in 15 of the 15 of 0.2 eV or more. It missed 34 binding energies by 0.20 eV on average, or 0.05% (RPBE by 0.26 eV and PBEsol by 0.27 eV), and by 0.7 at most. In a change of those from one species or surface to another it missed by 0.29 eV, or 23% of the changes' mean size. That met our own marks. It had no case like this one, with such a species on this sort of substrate, so these values' errors may be larger. The scale of Ni is set in a metallic crystal, and carries over to other materials less well. On such scales r²SCAN's binding energies of gases were off from measurements by -0.1 to +0.1 eV for Sn, -1.2 to -0.3 eV for Ti, -1.1 to -0.3 eV for Cr, +0.3 to +0.4 eV for Fe and +0.2 to +0.9 eV for Co (at most 0.3%), and no other element was tested. A distance between such a line and another element's has that error too, and shifts between like compounds should be surer. On the molecules by which we chose the PAW files, r²SCAN's shifts differed on average from those of all-electron PySCF, whose whole core relaxes, by 0.25 eV for P (7%; 6 molecules; 0.10 eV in the final-state part alone), 0.18 eV for Si (7%; 6 molecules; 0.11 eV in the final-state part alone) and 0.08 eV for Ni (8%; 3 molecules; 0.23 eV in the final-state part alone). In tests on Al, Cu or Ru, a line moved by 0.02 eV on average and 0.07 at most with the holes twice as far apart, at the same coverage (6 holes, in PBEsol); by 0.01 eV on average and 0.02 at most with a finer k-mesh (6 holes, in PBEsol); by 0.04 eV on average and 0.14 at most with a cutoff of 600 eV and exact projectors (6 holes, in r²SCAN). At the top of a tall species the holes' distance moved one by 0.11 eV. No thicker slab of a metal was tested. No shift of a surface species from a free molecule was checked against measurements, and such a one also has the error of the face's vacuum level. The lines are for this coverage, and include the field of the species in the other cells. In three PBEsol tests outside metals, a quarter of the coverage moved a line by 0.14 to 0.37 eV, or 14 to 27% of the species' change to the vacuum level. A line also depends on its structure: bonds 0.02 Å shorter moved one molecule's Hf 4f by 0.22 eV.", "substrate": {"about": "Its own lines are of a hole in a supercell of 96 atoms of the bulk crystal, at the slab's calculated lattice. The scales' crystals have lattices of their own, so even a pure metal's line can differ a little from the one that sets its scale.", "binding_energy_eV": {"Ni 2p3/2": {"r²SCAN": 853.74, "RPBE": 853.68, "PBEsol": 853.66}, "Si 2p3/2": {"r²SCAN": 99.57, "RPBE": 99.68, "PBEsol": 99.77}}, "clean_face's_work_function_eV": {"r²SCAN": 4.72, "RPBE": 4.54, "PBEsol": 4.73}, "work_function_with_the_species_in_r²SCAN_eV": 4.36}, "lines": [{"line": "P 2p3/2", "atom": "P1", "which_is": "P in PH2, bonded to 2 H, and to 2 Si of the surface", "atoms_like_it_with_itself": 1, "bond_lengths_ang": {"H": [1.42, 1.42], "surface Si": [2.34, 2.34]}, "height_over_the_clean_face's_outermost_heavy_atom_ang": 1.6, "binding_energy_eV": {"r²SCAN": 130.32, "RPBE": 130.28, "PBEsol": 130.28}, "shifts": [{"from": "free PH3's P bonded to 3 H", "eV": {"r²SCAN": -2.0, "RPBE": -2.22, "PBEsol": -2.03}, "initial-state_part_in_r²SCAN_eV": 1.77, "final-state_part_in_r²SCAN_eV": -3.77}], "in_r²SCAN": {"bader_charge_without_and_with_the_hole_e": [0.34, -0.35], "species'_gain_of_bader_electrons_with_the_hole": 0.69, "correction_for_the_hole's_images_already_included_eV": -0.01}}, {"line": "Si 2p3/2", "atom": "Si2", "which_is": "surface Si bonded to 4 Ni and Si, and to P of the species", "atoms_like_it_with_itself": 2, "bond_lengths_ang": {"Ni": [2.26, 2.38, 2.41, 2.45], "Si": [2.45], "species P": [2.34]}, "height_over_the_clean_face's_outermost_heavy_atom_ang": 0.1, "binding_energy_eV": {"r²SCAN": 99.48, "RPBE": 99.57, "PBEsol": 99.69}, "shifts": [{"from": "the substrate's own line", "eV": {"r²SCAN": -0.09, "RPBE": -0.11, "PBEsol": -0.08}, "initial-state_part_in_r²SCAN_eV": -0.11, "final-state_part_in_r²SCAN_eV": 0.02}], "in_r²SCAN": {"bader_charge_without_and_with_the_hole_e": [0.56, -0.37], "range_of_the_like_atoms'_initial-state_shifts_from_this_one_eV": [0.0, 0.05], "correction_for_the_hole's_images_already_included_eV": 0.0}}, {"line": "Si 2p3/2", "atom": "Si3", "which_is": "surface Si bonded to H, 4 Ni and Si", "atoms_like_it_with_itself": 1, "bond_lengths_ang": {"H": [1.5], "Ni": [2.27, 2.39, 2.42, 2.42], "Si": [2.49]}, "height_over_the_clean_face's_outermost_heavy_atom_ang": 0.2, "binding_energy_eV": {"r²SCAN": 99.19, "RPBE": 99.28, "PBEsol": 99.38}, "shifts": [{"from": "the substrate's own line", "eV": {"r²SCAN": -0.38, "RPBE": -0.4, "PBEsol": -0.39}, "initial-state_part_in_r²SCAN_eV": -0.49, "final-state_part_in_r²SCAN_eV": 0.11}], "in_r²SCAN": {"bader_charge_without_and_with_the_hole_e": [0.87, -0.04], "correction_for_the_hole's_images_already_included_eV": 0.0}}], "agreement_of_the_functionals": {"shifts_whose_sign_they_agree_on": 2, "shifts_whose_sign_they_disagree_on": 0, "other_shifts_within_0.1_eV_of_zero_in_one_or_more": 1, "their_mean_span": "0.09 eV, or 11% of the shifts' mean size"}, "clean_face's_top_atoms'_binding_energies_in_r²SCAN_eV": ["Si bonded to 4 Ni and Si, 0.0 Å deep: 98.99", "Si bonded to 5 Ni, 0.0 Å deep: 99.49", "Si bonded to 6 Ni and Si, 1.7 Å deep: 99.35"], "structure": {"about": "In Å, with z along the outward normal. The atoms with lines are numbered, and the rest of the species and the slab's nearest atoms follow.", "cell_ang": [[10.179, 0.0, 0.0], [0.0, 11.095, 0.0], [0.0, 0.0, 20.0]], "atoms": ["P1 0.00 0.00 0.00", "Si2 -1.23 1.27 -1.53", "Si3 -3.81 -1.30 -1.45", "H -0.90 -0.89 0.64", "H 0.51 0.69 1.14", "H -3.46 -0.74 -0.11", "Ni -2.96 2.73 -1.62", "Ni -5.53 -2.77 -1.64", "Si 1.18 -1.28 -1.57", "Ni -0.42 3.50 -1.71", "Ni -5.39 -0.31 -2.96", "Ni -2.85 0.28 -3.01", "Ni -2.97 -3.54 -1.75", "Ni -0.34 -0.35 -3.14", "Si 0.56 1.87 -3.08", "Si -2.00 -1.91 -3.05", "Ni -0.48 -2.81 -1.68", "Si -2.00 3.75 -3.31", "Si -4.55 -3.79 -3.31", "Si -1.27 0.82 -4.85", "Si -3.80 -0.84 -4.81"]}, "run_times": ["the ground state of a slab in VASP, in PBEsol and then RPBE and then r²SCAN (84 atoms): 1,649 s on 16 vCPUs (Intel Xeon).", "a core hole of a slab in VASP, in PBEsol and then RPBE and then r²SCAN, 3 runs (84 atoms): 1,162 to 1,988 s each on 16 vCPUs (AMD EPYC)."]}